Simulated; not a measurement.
{"reaction": "Nb(NEt2)5 + H2O → Nb(NEt2)4(OH) + HNEt2", "what": "Exchange of NEt2 in pentakis(diethylamido)niobium with H2O, in the gas", "ligands": {"NEt2": "diethylamido", "OH": "hydroxo"}, "about": "Each species is calculated as one uncharged molecule in vacuum, in its lowest form found, whatever its form in a real solid, liquid or vapour. Molecules are chosen to fill series, and some have never been made.", "series": ["Exchange of X in NbX5 with H2O, in the gas"], "method": {"program": "The DFT code, in Gaussian basis sets, with all electrons and scalar relativity (X2C).", "structures": "Shapes, conformers and spins were searched with the learned potential OrbMol-v2. The lowest few of each spin were then relaxed in PBE0-D3(BJ), which also gave the harmonic vibrations. That used x2c-TZVPPall on C and H, and the energies' basis on other atoms.", "energies": "Single points on those structures, each with a search for lower electronic states, in x2c-TZVPPall (quadruple zeta from K on) with added diffuse functions, and with no counterpoise correction. Open shells are unrestricted, and so is a singlet where that lowers it. Each species has the spin that is lowest in ωB97M-V, which is the main method. ωB97M(2) is a double hybrid.", "thermal_terms": "An ideal gas at 1 bar, of rigid rotors with PBE0-D3(BJ)'s unscaled harmonic vibrations. The entropy of modes under about 100 cm⁻¹ is damped by Grimme's formula. Only one conformer counts, so entropies and free energies of floppy molecules are rough. All the methods share these terms, and the spin–orbit shift.", "charges_and_bond_orders": "Intrinsic charges and spin populations come from the DFT code's own form of intrinsic atomic orbitals, and bond orders are Wiberg–Mayer indices in similar orbitals.", "spin_orbit_coupling": "Its shift is that of self-consistent two-component PBE0, in a triple-zeta basis with spin–orbit core potentials on heavy atoms. A light degenerate radical has its first-order lowering instead, and a free F, Cl or Br atom has its hydride's shift plus that lowering (an atom's from the DFT code's built-in PBE atom)."}, "check_against_measurements": "This reaction counts as unchecked, as the check had too few cases like it. On 30 measured exchange enthalpies (nearly all the mean, per ligand, of replacing all of a centre's halides, methyls or hydrides with HF or water), ωB97M-V is off by a mean of 5 kJ/mol (11%), and passes the marks that were set beforehand.", "check_of_the_search": "Of 139 random reactions that were searched again, with 2.5 times the effort and other random starts, 0 of 263 species and 2 of 32 saddles came out over 4 kJ/mol lower. The largest fall in a barrier was 41 kJ/mol (13%). The reaction enthalpies moved by a mean of 0.1 kJ/mol (0.04%). That leaves out 1 whose repeat hadn't ended.", "products_less_reactants": {"enthalpy_at_298_K_kJ_per_mol": {"ωB97M-V": -60.0, "PBE0-D3(BJ)": -60.9, "r²SCAN-D4": -68.9, "ωB97M(2)": -56.7}, "agreement": "The 4 values agree on its sign. They span 12 kJ/mol, or 20% of ωB97M-V's.", "its_parts_kJ_per_mol": {"ωB97M-V electronic energy": -60.0, "spin–orbit shift": 0.0, "PBE0-D3(BJ) zero-point energy": 2.7, "heating to 298 K": -2.7}, "PBE0-D3(BJ)_entropy_at_298_K_J_per_mol_K": 64, "ωB97M-V_Gibbs_energy_at_1_bar_kJ_per_mol": {"298 K": -79, "500 K": -92, "700 K": -104}, "D3(BJ)_dispersion's_part_of_PBE0's_value_kJ_per_mol": 36.4}, "barrier": {"path": "One step, in the reactant's spin, in which one molecule of the co-reactant binds to the centre, and passes a hydrogen to the leaving ligand's donor atom. No other mechanism was searched, and one may be faster. Any complex of the two reactants isn't calculated here. Where a Lewis acid meets a base such as NH3 or H2O, the barrier from their complex can be higher by 100 kJ/mol or more.", "search": "It's the lowest found in 48 tries with the learned potential OrbMol-v2, refined in PBE0-D3(BJ). Only the potential's own saddle, which lies close by, was followed downhill to both sides.", "check_against_measurements": "This kind of step is unchecked, as the check had no such case. A check on 9 measured activation energies (of β-hydride elimination from alkyls of B, Al and Ga, and of the decay of SiH4, Si2H6 and GeH4) missed its marks, as only 5 gave a saddle in PBE0. With ωB97M-V added for such saddles, 9 of the same cases give one, and ωB97M-V is off by a mean of 10 kJ/mol (6.3%), and most on Si2H6, whose saddle lies under its products. Its changes between like molecules are 83% off, and too few are clear for a verdict.", "from_the_separate_reactants_to_the_saddle_without_tunnelling": {"enthalpy_at_298_K_kJ_per_mol": {"ωB97M-V": 6.6, "PBE0-D3(BJ)": 7.7, "r²SCAN-D4": -3.1, "ωB97M(2)": 5.1}, "agreement": "The 4 values leave its sign open, as at least one is within 4 kJ/mol of zero. They span 11 kJ/mol, or 165% of ωB97M-V's.", "its_parts_kJ_per_mol": {"ωB97M-V electronic energy": 9.2, "spin–orbit shift": 0.1, "PBE0-D3(BJ) zero-point energy": 4.1, "heating to 298 K": -6.8}, "PBE0-D3(BJ)_entropy_at_298_K_J_per_mol_K": -167, "ωB97M-V_Gibbs_energy_at_1_bar_kJ_per_mol": {"298 K": 57, "500 K": 90, "700 K": 122}, "D3(BJ)_dispersion's_part_of_PBE0's_value_kJ_per_mol": -16.0}, "saddle_in_PBE0-D3(BJ)": {"imaginary_wavenumber_cm⁻¹": 767, "breaking": [{"bond": "O–H", "length_Å": 1.131, "order": 0.49}, {"bond": "Nb–N", "length_Å": 2.278, "order": 0.43}], "forming": [{"bond": "N–H", "length_Å": 1.41, "order": 0.34}, {"bond": "Nb–O", "length_Å": 2.34, "order": 0.26}], "moving_hydrogen's_intrinsic_charge_e": 0.32, "centre's_intrinsic_charge_e": 1.54, "atoms_Å": "Nb 0.000 0.000 0.000; C 2.592 -2.973 -1.466; C 2.451 -1.625 -0.776; N 1.347 -0.798 -1.243; C 1.351 -0.602 -2.686; C 2.619 0.016 -3.252; H 3.399 -3.539 -0.997; H 2.834 -2.873 -2.525; H 1.676 -3.560 -1.382; H 3.398 -1.077 -0.881; H 2.310 -1.793 0.292; H 1.164 -1.560 -3.191; H 0.510 0.042 -2.934; H 3.502 -0.597 -3.068; H 2.797 1.005 -2.827; H 2.518 0.130 -4.334; C 0.886 -3.864 1.732; C -0.207 -2.806 1.699; N 0.245 -1.418 1.765; C 1.124 -1.190 2.907; C 0.521 -1.547 4.260; H 0.438 -4.853 1.612; H 1.434 -3.869 2.676; H 1.607 -3.728 0.927; H -0.908 -3.026 2.518; H -0.771 -2.924 0.776; H 1.378 -0.133 2.916; H 2.075 -1.730 2.790; H 0.331 -2.617 4.366; H 1.201 -1.253 5.063; H -0.427 -1.025 4.412; C 0.207 2.956 -3.049; C 0.232 2.590 -1.571; N -0.661 1.499 -1.188; C -2.037 1.770 -1.563; C -2.673 2.908 -0.779; H -0.728 3.429 -3.349; H 0.360 2.080 -3.682; H 1.012 3.663 -3.257; H 1.243 2.304 -1.296; H 0.004 3.494 -0.991; H -2.103 1.991 -2.635; H -2.613 0.867 -1.392; H -2.171 3.862 -0.950; H -2.642 2.689 0.291; H -3.718 3.028 -1.071; C -4.029 -0.508 0.261; C -2.832 -1.440 0.370; N -1.681 -1.055 -0.429; C -1.832 -1.507 -1.806; C -1.421 -2.954 -2.020; H -4.376 -0.404 -0.770; H -3.770 0.476 0.648; H -4.861 -0.902 0.849; H -2.547 -1.506 1.417; H -3.140 -2.452 0.072; H -2.876 -1.376 -2.123; H -1.246 -0.868 -2.469; H -2.004 -3.635 -1.396; H -0.368 -3.083 -1.770; H -1.568 -3.247 -3.062; C 3.494 1.903 0.205; C 2.625 1.115 1.173; N 1.199 1.330 1.008; C 0.754 2.570 1.608; C 0.802 2.634 3.134; H 4.552 1.745 0.429; H 3.299 2.975 0.262; H 3.315 1.579 -0.821; H 2.847 0.054 1.057; H 2.934 1.355 2.199; H -0.267 2.768 1.270; H 1.354 3.408 1.224; H 0.215 1.844 3.610; H 0.413 3.594 3.479; H 1.821 2.540 3.513; O -1.398 0.438 1.824; H -0.778 -0.485 2.031; H -1.064 1.143 2.380"}}, "rates": {"method": "Transition-state theory for this one path, with no tunnelling or recrossing, for a free precursor molecule in 100 Pa of the co-reactant. It's capped where the step or its reverse would outrun the collisions of hard spheres 5 Å across. Where the two bind by over about 90 kJ/mol, most of the precursor can be held as their complex, and reacts more slowly than this. It's the forward rate alone, in the high-pressure limit, so a small molecule at a reactor's pressure can be far slower, and a surface far faster. The rates aren't checked against measurements, and an error of 10 kJ/mol changes one 8-fold at 300 °C. The methods share their entropies, whose error can be tenfold too, and isn't in the spread.", "200 °C": {"log10_of_the_rate_per_s": {"ωB97M-V": 0.6, "PBE0-D3(BJ)": 0.4, "r²SCAN-D4": 1.6, "ωB97M(2)": 0.7}, "spread_across_methods_in_powers_of_ten": 1.2, "in_ωB97M-V": {"set_by": "the saddle", "ΔH_kJ_per_mol": 6, "log10_of_the_prefactor_of_exp(−ΔH/RT)_per_s": 1.3}}, "300 °C": {"log10_of_the_rate_per_s": {"ωB97M-V": 0.8, "PBE0-D3(BJ)": 0.7, "r²SCAN-D4": 1.7, "ωB97M(2)": 0.9}, "spread_across_methods_in_powers_of_ten": 1.0, "in_ωB97M-V": {"set_by": "the saddle", "ΔH_kJ_per_mol": 7, "log10_of_the_prefactor_of_exp(−ΔH/RT)_per_s": 1.4}}, "400 °C": {"log10_of_the_rate_per_s": {"ωB97M-V": 1.0, "PBE0-D3(BJ)": 0.9, "r²SCAN-D4": 1.7, "ωB97M(2)": 1.1}, "spread_across_methods_in_powers_of_ten": 0.8, "in_ωB97M-V": {"set_by": "the saddle", "ΔH_kJ_per_mol": 7, "log10_of_the_prefactor_of_exp(−ΔH/RT)_per_s": 1.5}}}, "species": [{"species": "Nb(NEt2)5", "name": "pentakis(diethylamido)niobium", "formula": "C20H50N5Nb", "spin": "singlet", "starts_relaxed": {"by the learned potential": 84, "by DFT, until clearly higher": 2}, "in_PBE0-D3(BJ)": {"bonds_to_the_centre": [{"ligand": "NEt2", "count": 1, "distances_Å": {"Nb–N": 1.989}, "bond_order": 1.0, "relaxed_force_constant_N_per_m": 316, "ligand's_intrinsic_charge_e": -0.26}, {"ligand": "NEt2", "count": 2, "distances_Å": {"Nb–N": 2.024}, "bond_order": 0.92, "relaxed_force_constant_N_per_m": 258, "ligand's_intrinsic_charge_e": -0.29}, {"ligand": "NEt2", "count": 2, "distances_Å": {"Nb–N": 2.06}, "bond_order": 0.88, "relaxed_force_constant_N_per_m": 231, "ligand's_intrinsic_charge_e": -0.32}], "angles_degrees": {"N–Nb–N": [86, 87, 100, 110, 140, 160]}, "centre's_charge_e": {"intrinsic": 1.48, "Bader": 2.52}, "dipole_moment_D": 0.67, "highest_filled_level_eV": -5.35, "orbital_gap_eV": 4.72, "zero_point_energy_kJ_per_mol": 1830.8, "entropy_at_298_K_J_per_mol_K": 881, "strongest_harmonic_infrared_bands_[cm⁻¹,km/mol]": [[1043, 352], [2996, 377], [3041, 183], [3115, 269], [3126, 302]], "atoms_Å": "Nb 0.000 0.000 0.000; C 1.016 -2.116 -3.428; C 1.123 -2.078 -1.911; N 1.258 -0.741 -1.351; C 2.397 0.004 -1.869; C 3.739 -0.686 -1.679; H 0.825 -3.139 -3.760; H 1.933 -1.780 -3.914; H 0.197 -1.487 -3.778; H 1.967 -2.706 -1.596; H 0.231 -2.529 -1.479; H 2.253 0.219 -2.937; H 2.418 0.969 -1.365; H 3.814 -1.607 -2.259; H 3.908 -0.931 -0.630; H 4.545 -0.026 -2.007; C 1.685 -2.988 1.790; C 0.239 -2.544 1.623; N 0.080 -1.102 1.695; C -0.053 -0.615 3.050; C -1.473 -0.647 3.602; H 1.761 -4.078 1.785; H 2.107 -2.624 2.729; H 2.296 -2.597 0.974; H -0.382 -3.036 2.384; H -0.136 -2.901 0.661; H 0.306 0.414 3.084; H 0.598 -1.197 3.717; H -1.883 -1.659 3.611; H -1.492 -0.272 4.628; H -2.135 -0.023 2.998; C -0.467 2.269 -3.098; C -0.243 2.546 -1.619; N -0.952 1.617 -0.758; C -2.320 2.014 -0.501; C -2.494 2.986 0.658; H -1.530 2.284 -3.349; H -0.073 1.286 -3.361; H 0.036 3.018 -3.715; H 0.827 2.494 -1.403; H -0.540 3.580 -1.393; H -2.748 2.465 -1.407; H -2.906 1.120 -0.292; H -1.942 3.915 0.498; H -2.137 2.542 1.590; H -3.548 3.245 0.785; C -3.978 -1.188 0.589; C -2.607 -1.822 0.398; N -1.689 -1.090 -0.449; C -2.163 -0.977 -1.823; C -2.539 -2.295 -2.485; H -4.499 -1.033 -0.357; H -3.898 -0.223 1.093; H -4.605 -1.835 1.207; H -2.141 -1.930 1.373; H -2.749 -2.839 0.008; H -3.026 -0.299 -1.892; H -1.379 -0.501 -2.412; H -3.441 -2.733 -2.054; H -1.736 -3.030 -2.399; H -2.731 -2.130 -3.547; C 3.725 1.596 1.211; C 2.460 0.802 1.504; N 1.238 1.356 0.934; C 1.039 2.746 1.285; C 0.851 3.031 2.769; H 4.598 1.029 1.542; H 3.742 2.555 1.730; H 3.837 1.791 0.143; H 2.585 -0.210 1.117; H 2.372 0.684 2.594; H 0.159 3.098 0.755; H 1.882 3.350 0.923; H -0.052 2.551 3.150; H 0.751 4.107 2.932; H 1.696 2.685 3.369"}}, {"species": "H2O", "name": "water", "formula": "H2O", "smiles": "O", "spin": "singlet"}, {"species": "Nb(NEt2)4(OH)", "name": "tetrakis(diethylamido)(hydroxo)niobium", "formula": "C16H41N4NbO", "spin": "singlet", "starts_relaxed": {"by the learned potential": 84, "by DFT, until clearly higher": 3}, "in_PBE0-D3(BJ)": {"bonds_to_the_centre": [{"ligand": "NEt2", "count": 2, "distances_Å": {"Nb–N": 1.988}, "bond_order": 1.01, "relaxed_force_constant_N_per_m": 303, "ligand's_intrinsic_charge_e": -0.25}, {"ligand": "NEt2", "count": 1, "distances_Å": {"Nb–N": 2.042}, "bond_order": 0.88, "relaxed_force_constant_N_per_m": 246, "ligand's_intrinsic_charge_e": -0.3}, {"ligand": "NEt2", "count": 1, "distances_Å": {"Nb–N": 2.061}, "bond_order": 0.87, "relaxed_force_constant_N_per_m": 245, "ligand's_intrinsic_charge_e": -0.33}, {"ligand": "OH", "count": 1, "distances_Å": {"Nb–O": 1.959}, "bond_order": 0.85, "relaxed_force_constant_N_per_m": 280, "ligand's_intrinsic_charge_e": -0.42}], "angles_degrees": {"N–Nb–N": [91, 94, 97, 115, 166], "N–Nb–O": [79, 86, 116, 129]}, "centre's_charge_e": {"intrinsic": 1.55, "Bader": 2.57}, "dipole_moment_D": 2.08, "highest_filled_level_eV": -5.41, "orbital_gap_eV": 4.65, "zero_point_energy_kJ_per_mol": 1497.7, "entropy_at_298_K_J_per_mol_K": 801, "strongest_harmonic_infrared_bands_[cm⁻¹,km/mol]": [[1041, 203], [2999, 176], [3051, 158], [3121, 187], [3129, 193]], "atoms_Å": "Nb 0.000 0.000 0.000; C -0.775 -1.232 -3.797; C -0.564 -1.797 -2.401; N -1.107 -0.951 -1.350; C -2.554 -1.083 -1.221; C -2.969 -2.220 -0.301; H -0.362 -1.908 -4.550; H -0.284 -0.263 -3.901; H -1.834 -1.094 -4.021; H -1.017 -2.797 -2.342; H 0.502 -1.938 -2.217; H -2.991 -1.239 -2.214; H -2.959 -0.148 -0.837; H -2.576 -3.179 -0.647; H -4.057 -2.303 -0.255; H -2.597 -2.044 0.711; C -1.219 3.617 -0.801; C -1.826 2.222 -0.770; N -1.421 1.418 0.371; C -2.122 1.784 1.583; C -3.491 1.130 1.711; H -1.591 4.178 -1.661; H -1.469 4.183 0.098; H -0.134 3.559 -0.876; H -1.553 1.697 -1.691; H -2.922 2.307 -0.794; H -1.514 1.487 2.437; H -2.239 2.875 1.633; H -4.134 1.366 0.860; H -4.000 1.472 2.615; H -3.381 0.046 1.769; C 1.742 2.393 1.399; C 2.120 2.254 -0.061; N 1.379 1.224 -0.751; C 1.856 0.976 -2.096; C 1.475 2.052 -3.102; H 2.352 3.163 1.874; H 1.903 1.458 1.941; H 0.693 2.668 1.511; H 1.985 3.225 -0.558; H 3.196 2.028 -0.139; H 2.950 0.860 -2.080; H 1.464 0.014 -2.439; H 0.390 2.150 -3.167; H 1.885 3.025 -2.827; H 1.857 1.798 -4.093; C 1.604 -4.005 -0.129; C 0.909 -2.825 0.536; N 1.390 -1.516 0.133; C 2.821 -1.355 0.310; C 3.304 -1.457 1.752; H 1.089 -4.932 0.131; H 2.643 -4.107 0.187; H 1.590 -3.901 -1.216; H -0.158 -2.875 0.307; H 0.980 -2.959 1.630; H 3.363 -2.095 -0.294; H 3.098 -0.378 -0.084; H 4.378 -1.267 1.807; H 3.124 -2.446 2.177; H 2.799 -0.722 2.384; O -0.403 -0.381 1.879; H 0.170 -1.042 2.268"}}, {"species": "HNEt2", "name": "diethylamine", "formula": "C4H11N", "smiles": "CCNCC", "spin": "singlet"}], "run_times": ["search over shapes, conformers and spins, with the learned potential OrbMol-v2, 4 runs (3 to 76 atoms): 13 to 1,926 s each on 4 vCPUs (AMD EPYC, Intel Xeon).", "PBE0-D3(BJ) relaxations and vibrations, in the DFT code (76 atoms): 137 s on one H200.", "single points in four functionals, with PBE0's charges and bond orders, in the DFT code, 2 runs (76 to 79 atoms): 61 to 68 s each on one H200.", "PBE0-D3(BJ) relaxations and vibrations, in the DFT code, 2 runs (3 to 16 atoms): 7 to 40 s each on 4 vCPUs (AMD EPYC).", "single points in four functionals, with PBE0's charges and bond orders, in the DFT code, 2 runs (3 to 16 atoms): 13 to 66 s each on 4 vCPUs (AMD EPYC).", "PBE0-D3(BJ) relaxations and vibrations, in the DFT code (63 atoms): 1,335 s on 32 vCPUs (AMD EPYC).", "single points in four functionals, with PBE0's charges and bond orders, in the DFT code (63 atoms): 638 s on 32 vCPUs (Intel Xeon).", "PBE0 single points without and with spin–orbit coupling, in the DFT code, 3 runs (63 to 79 atoms): 49 to 120 s each on 32 vCPUs (AMD EPYC).", "PBE0 single points without and with spin–orbit coupling, in the DFT code, 2 runs (3 to 16 atoms): 3 to 6 s each on 4 vCPUs (AMD EPYC).", "search for the saddle point, with the learned potential OrbMol-v2 (79 atoms): 4,479 s on 4 vCPUs (Intel Xeon).", "PBE0-D3(BJ) saddle search and vibrations, in the DFT code (79 atoms): 68 s on one H200."]}